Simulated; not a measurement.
{"formula": "AgCrCl6", "space_group": "C2/m", "property": "magnetic ground state among collinear orders", "method": {"name": "r²SCAN+U+rVV10 (U = 1 eV on Cr)", "program": "dft", "known_error": "On oxides and halides with a U in our tests, it told rightly whether a magnet has a net moment or is an antiferromagnet in 158 of 184, missed measured ordered moments by 0.3 μB on average, and gave an order to 10 of 11 that really have none. Its competing phases and elements may have used any of our builds. Put on one zero, their energies agreed within 0.13 meV per atom in nine of ten, but about one magnetic run in fifty ended in another state."}, "notes": ["The moments are spins alone, and a site's is that within a sphere whose radius is about 0.4 of its atom's shortest bond.", "A label such as Cl1 counts that element's sites, in the structure's order.", "The polarisation is averaged over about 0.1 eV.", "Moments that are too large can reverse the polarisation's sign, as they do in iron."], "caution": "Some of these results are doubtful; see the notes after them.", "structure": {"cell": {"a": 6.255, "b": 10.249, "c": 6.284, "beta": 114.37}, "sites": [["Ag", "2a", 0, 0, 0], ["Cr", "2d", 0, 0.5, 0.5], ["Cl", "4i", 0.2826, 0, 0.7186], ["Cl", "8j", 0.2493, 0.3384, 0.7471]], "relaxed_in": "r²SCAN+U+rVV10 (U = 1 eV on Cr)", "starting_structure": "a calculated one from the Alexandria database"}, "values": {"magnetic_order": "ferromagnetic", "kind_of_order_is_decided_in_this_method": false, "net_moment_μB_per_formula_unit": 2.23, "magnetisation_T": 0.14, "site_moments_μB": {"Ag": -0.13, "Cr": 2.64, "Cl1": -0.14, "Cl2": -0.06}, "spin_polarisation_at_fermi_level_percent": 3, "list_of_orders": [{"order": "parallel spins", "energy_meV_per_magnetic_atom": 0}, {"order": "spins opposed in all of the Cr–Cr pairs at 6.01 Å and none at 6.29 Å", "energy_meV_per_magnetic_atom": 1.3}, {"order": "spins opposed in 1/4 of the Cr–Cr pairs at 6.01 Å and half at 6.29 Å", "energy_meV_per_magnetic_atom": 25}, {"order": "spins opposed in half of the Cr–Cr pairs at 6.01 Å and none at 6.29 Å", "energy_meV_per_magnetic_atom": 43}]}, "ground_state": {"method": "r²SCAN+U+rVV10", "program": "dft", "energy_above_hull_meV_per_atom": 79}, "notes_on_the_results": {"notes": ["By their coarse meshes of k-points, the list's energies can be several meV off.", "The magnetic order is undecided, since the lowest states are too close to rank with confidence. One of them has opposed spins and no net moment, and the values are for another.", "This is the lowest state found from 16 collinear starts. The list's distances and energies, per Cr, are from rougher runs with fewer k-points, on the structure relaxed from parallel spins. With the two compared states relaxed and with the full k-points, the best other state lies 1.4 meV per Cr higher. The list leaves out further states, from +9.3 up.", "The electrons with a U may settle in several states, and this is the lowest that a search found in this cell.", "It isn't a half-metal: the minority spin has a gap of 0.17 eV, but the Fermi level lies 0.27 eV above it.", "The crystal comes out as a metal with its U, which suits insulators: a U favours moments, and an order of charges or orbitals that would open a gap can be missed."]}}